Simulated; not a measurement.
{"formula": "Li5AlS4", "space_group": "Pmmn", "property": "relaxed structure and formation energy", "method": {"name": "r²SCAN", "program": "dft", "known_error": "On compounds other than oxides and halides in our tests, it missed measured formation enthalpies by 0.06 eV per atom and volumes by 1.6% on average. Its competing phases and elements may have used any of our builds. Put on one zero, their energies agreed within 0.13 meV per atom in nine of ten, but about one magnetic run in fifty ended in another state."}, "notes": ["A learned potential took the relaxation's first steps, and DFT finished it. No distortion of lower symmetry was looked for, except any that an order of spins or orbitals brings, so the crystal may be unstable against one.", "The hull is built from a list of measured and predicted phases of these elements, in the same method. Most of those were relaxed by a learned potential and then loosely by DFT, which in a few left the potential's cell as it was.", "A label such as Li1 counts that element's sites, in the structure's order.", "The formation energy is relative to bcc Li, fcc Al and orthorhombic S₈.", "The gap in r²SCAN is typically 20 to 30% too narrow, by our tests."], "values": {"formation_energy_eV_per_atom": -1.5, "energy_above_hull_meV_per_atom": 0, "cohesive_energy_eV_per_atom": 3.83, "band_gap_eV": 4.19, "gap_is_direct": true, "least_direct_gap_eV": 4.19, "density_g_per_cm3": 1.76, "volume_Å3_per_atom": 17.9, "magnetic_order": "none", "dimensions_of_bonding": 3, "is_polar": false, "nearest_neighbours_Å": {"Al–S": 2.25, "Li–S": 2.43}, "neighbours": {"Li1": "4 S (2 at 2.43 and 2 at 2.44 Å) [LiS₄ tetrahedron, angles 107 to 117°]", "Li2": "4 S at 2.43 to 2.55 Å [LiS₄, with angles of 92 to 122°]", "Al": "4 S at 2.25 Å [AlS₄ tetrahedron, angles 107 to 115°]", "S1": "1 Al at 2.25 Å and 5 Li (1 at 2.44, 2 at 2.46 and 2 at 2.47 Å)", "S2": "1 Al at 2.25 Å and 5 Li (3 at 2.43 and 2 at 2.55 Å)"}, "shortest_distances_of_other_pairs_Å": {"Li–Li": 2.94, "Li–Al": 3.07}, "lowest_mixture_of_other_formulas": [{"formula": "Li2S", "space_group": "Fm-3m", "share_of_atoms": 0.6, "formation_energy_eV_per_atom": -1.511, "structure_is_from": "the Materials Project"}, {"formula": "LiAlS2", "space_group": "Pna2_1", "share_of_atoms": 0.4, "formation_energy_eV_per_atom": -1.475, "structure_is_from": "the Materials Project"}], "energy_above_that_mixture_meV_per_atom": -4}, "structure": {"origin_choice": 2, "cell": {"a": 7.789, "b": 7.933, "c": 5.795}, "sites": [["Li", "2a", 0.25, 0.25, 0.201], ["Li", "8g", 0.0093, 0.5402, 0.2531], ["Al", "2b", 0.25, 0.75, 0.7692], ["S", "4e", 0.25, 0.5121, 0.9817], ["S", "4f", 0.5064, 0.25, 0.4404]], "relaxed_in": "r²SCAN", "before_relaxation": {"source": "a guess, made by putting other elements into another crystal's structure, and relaxing or resizing it with learned potentials", "space_group": "Pmmn", "origin_choice": 2, "cell": {"a": 7.814, "b": 7.962, "c": 5.769}, "sites": [["Li", "2a", 0.25, 0.25, 0.1991], ["Li", "8g", 0.0102, 0.5399, 0.2534], ["Al", "2b", 0.25, 0.75, 0.7695], ["S", "4e", 0.25, 0.5118, 0.981], ["S", "4f", 0.5066, 0.25, 0.4405]]}}, "notes_on_the_results": {"notes": ["Through its 4 S, Li1 shares edges with 4 Li, and corners with 8 Li (Li–S–Li 98 to 115°) and 4 Al. Through its 4 S, Li2 shares edges with 3 Li and 1 Al, and corners with 10 Li (Li–S–Li 86 to 173°) and 2 Al. Through its 4 S, Al shares edges with 4 Li, and corners with 12 Li.", "Another structure of this formula, one from OQMD in space group P2_1/m, lies 10 meV per atom above the crystal.", "The relaxed crystal is itself among the listed phases, one built by analogy with a form of Li₅AlO₄.", "No moments survive from a start with parallel spins.", "The band gap is direct, at Γ."]}, "run_times": {"relaxation_and_ground_state": ["The learned potential PET-MAD, first guess at the structure, which DFT may not use (20 atoms): 10 s on 4 vCPUs (AMD EPYC).", "r²SCAN single point, 2 runs (20 atoms): 17 s (24 k-points, spin-polarised) and 22 s (120 k-points) on 4 vCPUs (Intel Xeon).", "r²SCAN relaxation (20 atoms, 24 k-points, 5 steps): 17 s on 4 vCPUs (Intel Xeon).", "r²SCAN single point with band energies (20 atoms, 24 k-points, bands at 55 k-points): 9 s on 16 vCPUs (Intel Xeon).", "r²SCAN single point with band energies (20 atoms, 24 k-points, bands at 4 k-points): 11 s on 4 vCPUs (Intel Xeon).", "Together these used 7.5 vCPU-minutes."]}}